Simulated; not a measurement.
{"step": "CH2C(C)CH2* → CH2C(C)CH* + H*", "face": "tetragonal MoSi₂(112)", "about": "Part of a network of reactions for the thermal atomic layer deposition of MoSi2 on itself. The slab was cut from the crystal at rev-vdW-DF2's lattice (a = 3.215, c = 7.867 Å), and is 8.3 Å thick, with its lowest 57% of atoms held and Si outermost. In rev-vdW-DF2 it had the lowest surface energy of 19 endings of 9 low-index faces that aren't polar, each in its smallest cell, at chemical potentials midway between those of the film's equilibria with its two neighbouring solids. In rev-vdW-DF2's tests of this slab with Cl, CO and an adatom, a finer k-mesh than the energies' moved an energy of adsorption by up to 0.02 eV (1.8%), a wider cell (where the site was the same) by 0.03 eV (2.3%), and more held layers by 0.09 eV (7.4%), where the percentages are of those energies' mean size. Its outer atoms shift off their symmetric places, in patterns that lie within 0.02 eV a cell of one another. The film is taken to be this form of the crystal, though it may grow in another, or be amorphous.", "method": "Plane-wave PAW DFT in our DFT code. rev-vdW-DF2 made the structures and vibrations, from starts that learned potentials proposed, and r²SCAN+rVV10, optB88-vdW and RPBE are single points on those structures. optB88-vdW is close kin to rev-vdW-DF2, so their agreement shows little, and RPBE has no dispersion, so it binds large fragments too weakly. A star marks what is adsorbed. Each fragment is alone in its cell on a clean face, where a film that grows is crowded and rough. Energies are electronic, with no zero-point energy unless they say so. The slab is Mo24Si60, with its lowest 48 atoms held, in a cell of 1.24 nm² by 25 Å, with a dipole correction. Its k-mesh is 2×2 shifted for structures and 3×3 for energies, which are extrapolated from a Gaussian smearing of 0.2 eV. Each energy had a search for lower electronic states. rev-vdW-DF2's also tested for a magnet, and the other methods have spin only where it found one. Wavenumbers are with the slab held still, so by the reduced mass the stretch of a bond to one of its atoms is too low, by up to about half where that atom is much the lighter. Reactants and products are each at their lowest found, and apart, from runs that aren't among those timed here. Atoms count as bonded within 1.22 times the sum of their covalent radii plus 0.1 Å, and hollows of different stacking aren't told apart.", "search": "The learned potential PET-MAD began 18 scans and 40 guesses with the bonds half made, and refined the lowest, which it also tried at 24 other places. Another learned potential climbed from 32 copies of the lowest tops. DFT tried 2 of the lowest paths, and a lower one may exist. Moves between sites and conformers are taken to be faster than the step. One calculator jumped between all these structures, which is the likely cause of any warning on its trajectory's energy.", "known_errors": ["Against 15 barriers of small molecules on Ru, Rh, Ir and NiAl, derived from measurements (three are those of functionals that match molecular beams, one of them RPBE), the mean absolute error was 0.41 eV (46% of the mean size) in rev-vdW-DF2, 0.50 (55%) in r²SCAN+rVV10, 0.35 (39%) in optB88-vdW and 0.16 (18%) in RPBE. On average rev-vdW-DF2 put the 7 from the gas 0.56 eV (77%) too low, the 5 splittings on the surface 0.29 eV (31%) too low and the 3 recombinations 0.28 eV (22%) too high. In rev-vdW-DF2, 29 differences between them of over 0.2 eV (0.87 on average) were 58% off, and 86% had the right sign. So rev-vdW-DF2 missed our pass mark (0.2 eV and 25%, with differences under 50% off and 85% right in sign). RPBE met it. Trends between faces are barely tested. No measured case had a halogen, a precursor or a large ligand, or was on Mo or a silicide.", "A random 162 steps were searched again on PET-MAD alone, about three times as hard and from another seed. In rev-vdW-DF2 its top was over 0.1 eV lower (about 14% of a typical barrier) in 24, and that much higher in 11. Only 10 of the lower ones were converged saddles that lead to the products, and those were at most 0.5 eV lower.", "As a test of the program alone, VASP made r²SCAN+rVV10 single points on the same structures for 1099 steps of smaller fragments without spin. Its barriers differed from our DFT code's by a mean 0.004 eV (0.6% of their mean size), and by at most 0.03."], "outcome": "The top is a saddle that was converged on DFT's forces, with a negative curvature along its mode. DFT relaxations from its two sides gave the structures before and after it. Those could stop at 0.05 eV/Å, so either may be a shelf and no true minimum.", "top_above_the_reactants_eV": {"rev-vdW-DF2": 1.18, "r²SCAN+rVV10": 1.2, "optB88-vdW": 1.3, "RPBE": 1.52, "range": "0.34 eV, 26% of their mean size (0.12 eV without RPBE)"}, "reaction_energy_eV": {"rev-vdW-DF2": -0.22, "r²SCAN+rVV10": -0.31, "optB88-vdW": -0.16, "RPBE": 0.05, "range": "0.36 eV, 195% of their mean size (0.15 eV without RPBE)", "signs": "differ, but only by RPBE's"}, "rates": {"about": "By transition-state theory, at kT/h over the highest in free energy of the top and the two sides, with no tunnelling, diffusion or count of equivalent paths. Where two fragments meet, a constant is per site, and is to be multiplied by both coverages. The adsorbate's atoms vibrate harmonically on a rigid slab, with imaginary modes and those under 50 cm⁻¹ raised to that, which understates the entropy of what is loosely bound.", "°C": [200, 300, 400], "forward": {"rev-vdW-DF2_zero_point_change_to_the_top_eV": -0.09, "rev-vdW-DF2_prefactor_over_the_top_at_300_°C_per_s": "9.2e+11", "log10_rate_constant_per_s": {"rev-vdW-DF2": [0.3, 2.4, 3.8], "r²SCAN+rVV10": [0.2, 2.2, 3.7], "optB88-vdW": [-1.0, 1.3, 2.9], "RPBE": [-3.2, -0.6, 1.3], "range": [3.5, 3.0, 2.5], "range_without_RPBE": [1.3, 1.1, 0.9]}}, "backward": {"rev-vdW-DF2_zero_point_change_to_the_top_eV": -0.01, "rev-vdW-DF2_prefactor_over_the_top_at_300_°C_per_s": "7.5e+12", "log10_rate_constant_per_s": {"rev-vdW-DF2": [-2.0, 0.6, 2.5], "r²SCAN+rVV10": [-3.1, -0.2, 1.7], "optB88-vdW": [-2.6, 0.1, 2.0], "RPBE": [-2.7, 0.1, 2.0], "range": [1.1, 0.8, 0.8], "range_without_RPBE": [1.1, 0.8, 0.8]}}}, "in_rev-vdW-DF2": {"apart": {"CH2C(C)CH2*": "C to 1 Mo and 2 Si; C to 1 Si", "CH2C(C)CH*": "C to 1 Mo and 2 Si; C to 1 Mo; C to 1 Mo and 1 Si; C to 1 Si", "H*": "H to 1 Si"}, "along_the_path": {"before": {"eV_against_the_top_on_the_structures_mesh": -0.98, "parting_C3–H4_Å": 1.1, "bonded": "C to 1 Mo and 2 Si; C to 1 Mo; C to 1 Mo and 1 Si; C to 1 Si"}, "top": {"eV_against_the_top_on_the_structures_mesh": 0.0, "parting_C3–H4_Å": 1.2, "bonded": "C to 1 Mo and 2 Si; C to 1 Mo; C to 1 Mo and 1 Si; H to 1 Mo; C to 1 Si"}, "after": {"eV_against_the_top_on_the_structures_mesh": -0.38, "parting_C3–H4_Å": 2.09, "bonded": "C to 1 Mo and 2 Si; C to 1 Mo; C to 1 Mo and 1 Si; H to 1 Mo and 1 Si; C to 1 Si"}}, "at_the_top": {"bonds_to_the_slab_Å": {"C1–Si(s)": [1.88, 1.9], "C1–Mo(s)": [2.32], "C2–Mo(s)": [2.31], "C3–Si(s)": [1.95], "C3–Mo(s)": [2.4], "H4–Mo(s)": [2.13], "C6–Si(s)": [1.93]}, "own_bonds_Å": {"C1–C2": 1.42, "C2–C3": 1.5, "C3–H4": 1.2, "C3–H5": 1.1, "C2–C6": 1.51, "C6–H7": 1.1, "C6–H8": 1.1}, "bader_charge_e": -2.78, "bader_charges_e": {"C1": -1.47, "C2": -0.09, "C3": -0.76, "H4": -0.01, "H5": 0.09, "C6": -0.6, "H7": 0.04, "H8": 0.03}, "work_function_eV": {"clean": 4.58, "with_it": 4.21}, "d_band_centre_of_the_bonded_atoms_when_clean_eV": -0.28, "largest_move_of_a_slab_atom_Å": 0.87, "wavenumbers_cm-1": "452i 207 330 366 401 445 493 603 620 700 717 854 952 1012 1035 1082 1148 1238 1328 1386 1887 2958 2969 3029", "structure_Å": "C1 0.00 0.00 0.68; C2 -0.29 -1.30 1.19; C3 0.69 -2.40 0.94; H4 0.05 -3.11 0.22; H5 0.80 -3.19 1.70; C6 -1.61 -1.77 1.76; H7 -2.27 -0.94 2.05; H8 -1.49 -2.47 2.60; Mo(s) -0.15 -1.46 -1.11; Si(s) -1.07 1.22 -0.30; Si(s) 1.78 0.19 0.09; Si(s) 2.27 -2.15 -0.18; Si(s) -2.24 -2.50 0.09"}}, "doubts": ["Some of these results are doubtful; see the notes after them."], "notes_on_the_results": {"doubts": ["CH2C(C)CH* moves an atom of the slab by 0.79 Å, so it doesn't simply lie on the face as that was cut.", "The top moves an atom of the slab by 0.87 Å, so it doesn't simply lie on the face as that was cut."]}, "run_times": ["a search for a fragment's poses with the learned potential PET-MAD (92 atoms): 545 s on 16 vCPUs (AMD EPYC).", "a search for a step's saddles with the learned potential PET-MAD (92 atoms): 928 s on 16 vCPUs (AMD EPYC).", "rev-vdW-DF2 search for a saddle and its ends in our DFT code, with the learned potential PET-MAD choosing the steps (92 atoms): 460 s on 16 vCPUs (AMD EPYC).", "rev-vdW-DF2 relaxation of a slab in our DFT code (84 atoms): 23 s on 16 vCPUs (AMD EPYC).", "rev-vdW-DF2 single point on a slab in our DFT code, with a search for lower electronic states, 3 runs (84 to 92 atoms): 16 to 251 s each on 16 vCPUs (AMD EPYC).", "r²SCAN+rVV10 single point on a slab in our DFT code, with a search for lower electronic states, 2 runs (84 to 92 atoms): 92 to 98 s each on 16 vCPUs (AMD EPYC).", "optB88-vdW single point on a slab in our DFT code, with a search for lower electronic states, 2 runs (84 to 92 atoms): 29 to 47 s each on 16 vCPUs (AMD EPYC).", "RPBE single point on a slab in our DFT code, with a search for lower electronic states, 2 runs (84 to 92 atoms): 41 s each on 16 vCPUs (AMD EPYC, Intel Xeon).", "searches for saddles and their ends with a learned potential, and not DFT (92 atoms): 24 s on one shared H100.", "rev-vdW-DF2 force constants of an adsorbate by finite differences in our DFT code, 2 runs (92 atoms): 279 to 379 s each on 16 vCPUs (AMD EPYC)."]}